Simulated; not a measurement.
{"formula": "Rb2ZnO2", "space_group": "P2_1/c", "property": "band gap under pressure", "method": {"name": "r²SCAN, from cells of slightly less and more volume with the shape and atoms relaxed, at 0 K", "program": "dft", "known_error": "In our tests of r²SCAN on nine mostly stiff crystals without moments, the gap's dE/d ln V was on average 1.0 eV from the measured one and its dE/dP 7 meV per GPa, though a soft crystal's error per GPa can be many times that."}, "notes": ["The remaining notes are on the crystal's structure and ground state.", "The gap of an oxide of Zn, Cd, In or tetravalent Sn in r²SCAN is often half the real one."], "structure": {"cell": {"a": 9.543, "b": 6.313, "c": 15.943, "beta": 118.94}, "sites": [["Rb", "4e", 0.0652, 0.0652, 0.1198], ["Rb", "4e", 0.1809, 0.5842, 0.2609], ["Rb", "4e", 0.3583, 0.6778, 0.5273], ["Rb", "4e", 0.4191, 0.133, 0.663], ["Zn", "4e", 0.0873, 0.0528, 0.4597], ["Zn", "4e", 0.2572, 0.1254, 0.3693], ["O", "4e", 0.1164, 0.603, 0.8583], ["O", "4e", 0.1342, 0.6319, 0.0721], ["O", "4e", 0.2416, 0.2215, 0.9705], ["O", "4e", 0.358, 0.1909, 0.2999]], "relaxed_in": "r²SCAN", "starting_structure": "a measured one from the Crystallography Open Database"}, "values": {"gap_slope_with_pressure_meV_per_GPa": 104, "gap_slope_with_log_volume_eV": -3.21, "least_direct_gap_slope_with_log_volume_eV": -3.19, "hydrostatic_bulk_modulus_GPa": 30.9}, "ground_state": {"method": "r²SCAN", "program": "dft", "energy_above_hull_meV_per_atom": 0, "band_gap_eV": 1.97, "magnetic_order": "none"}, "notes_on_the_results": {"notes": ["With 2% less and more volume (steps of 0.02 in ln V), and the shape and atoms relaxed, the pressure changes by +0.65 and −0.59 GPa, which is a bulk modulus of 30.9 GPa. Each 1% of volume changes a by 0.38%, b by 0.30% and c by 0.19%, and the angles too.", "The r²SCAN gap changes by +67 meV when squeezed and by −62 meV when stretched, so dE/d ln V is −3.21 eV and dE/dP is 103.8 meV per GPa.", "The least direct gap changes by +66 meV when squeezed and by −61 meV when stretched, so its dE/d ln V is −3.19 eV and its dE/dP is 103.2 meV per GPa."]}, "run_times": {"this_property": ["r²SCAN relaxation in a fixed cell, 7 runs (40 atoms, 48 k-points): from 25 s (2 steps) to 59 s (4 steps) on 16 vCPUs (AMD EPYC), summing to 5.0 min.", "r²SCAN single point with band energies, 3 runs (40 atoms, 12 k-points, bands at 41 k-points): 23 to 35 s each on 16 vCPUs (AMD EPYC), summing to 92 s.", "Together these used 1.7 vCPU-hours."]}}